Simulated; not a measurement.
{"formula": "Ba3Ge6O12N2", "space_group": "P-3", "property": "electric field gradients and quadrupole couplings", "method": {"name": "r²SCAN", "program": "dft", "known_error": "In our tests on 74 crystals, 83 quadrupole couplings of various elements lay typically 10% from the measured ones, and within 25% four times in five, though small ones can be far off."}, "notes": ["The gradients are for atoms at rest. Vzz is the tensor's principal value of largest size. A coupling is the size of eQVzz/h, for the isotope's tabulated quadrupole moment Q (Stone, IAEA, INDC(NDS)-0833, 2021). A site's number counts its element's sites in the structure's order.", "The remaining notes are on the crystal's structure and ground state.", "The gap in r²SCAN is typically 20 to 30% too narrow, by our tests."], "values": {"sites": {"Ba1": {"Vzz_1e21_V_per_m2": 19.8, "asymmetry": 0.0, "isotope": "137Ba", "quadrupole_coupling_size_MHz": 113, "highest_NQR_line_MHz": 56.5}, "Ba2": {"Vzz_1e21_V_per_m2": 6.4, "asymmetry": 0.0, "isotope": "137Ba", "quadrupole_coupling_size_MHz": 36.5, "highest_NQR_line_MHz": 18.3}, "Ge": {"Vzz_1e21_V_per_m2": -9.75, "asymmetry": 0.63, "isotope": "73Ge", "quadrupole_coupling_size_MHz": 46.2, "highest_NQR_line_MHz": 7.45}, "O1": {"Vzz_1e21_V_per_m2": 9.78, "asymmetry": 0.65, "isotope": "17O", "quadrupole_coupling_size_MHz": 6.05, "highest_NQR_line_MHz": 1.7}, "O2": {"Vzz_1e21_V_per_m2": 10.4, "asymmetry": 0.07, "isotope": "17O", "quadrupole_coupling_size_MHz": 6.46, "highest_NQR_line_MHz": 1.94}, "N": {"Vzz_1e21_V_per_m2": -5.71, "asymmetry": 0.0, "Vzz_axis": "along c", "isotope": "14N", "quadrupole_coupling_size_MHz": 2.82, "highest_NQR_line_MHz": 2.12}}}, "structure": {"cell": {"a": 7.774, "c": 6.648}, "sites": [["Ba", "1a", 0, 0, 0], ["Ba", "2d", "1/3", "2/3", 0.1062], ["Ge", "6g", 0.1624, 0.4035, 0.6176], ["O", "6g", 0.0218, 0.3168, 0.3913], ["O", "6g", 0.0469, 0.3571, 0.8454], ["N", "2d", "1/3", "2/3", 0.5621]], "relaxed_in": "r²SCAN", "starting_structure": "a guess, made by putting other elements into another crystal's structure, and relaxing or resizing it with learned potentials"}, "ground_state": {"method": "r²SCAN", "program": "dft", "energy_above_hull_meV_per_atom": 0, "magnetic_order": "none"}, "notes_on_the_results": {"notes": ["By Löwdin's projections, N's p orbital along the axis of Vzz holds 1.66 electrons, and the two across it 1.40 each on average. These counts move charge from anions to cations, so they compare only between sites with like neighbours, and to about 0.03 electron. In our tests such counts followed large changes of a gradient, but not always those of about 10%."]}, "run_times": {"this_property": ["r²SCAN single point with electric field gradients (23 atoms, 150 k-points): 10 s on 16 vCPUs (AMD EPYC).", "r²SCAN single point (23 atoms, 150 k-points): 14 s on 16 vCPUs (AMD EPYC).", "Together these used 6.4 vCPU-minutes."]}}